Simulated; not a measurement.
{"material": "amorphous SiO₂/largely crystalline HfO₂ with an oxide layer of 50% Ge and 50% La", "family": "dipole layers between amorphous silica and largely crystalline hafnia", "design": {"dopant": "Ge", "codopant": "La", "share": 50}, "added_cations_1e14_per_cm2": {"Ge": 3.63, "La": 3.63}, "method": "Learned potentials made this structure. NEP89 quenched the two films, and PET-MAD relaxed them, and then, with every mass set to 25 u, melted the middle of the stack at 5000 K, held it at 3200 K for 4.5 ps, cooled it to 1400 K in 9 ps and then to 100 K, and relaxed it. r²SCAN in our DFT code at 500 eV (PAW, Γ point, dipole correction) then relaxed it for up to 12 steps, towards 0.12 eV/Å. Atoms tagged 0 stayed where the potentials put them, and those tagged 2 moved as one body. The undoped stacks' and crystalline oxides' values were calculated beforehand in our DFT code, with the same PAW files. A threshold shift is the vacuum step of a blank, which is the same stack with a layer of HfO₂, less this stack's.", "check_against_measurements": {"summary": "This method missed its check against measured shifts twice. At first, against the stack with no layer, only three of La, Al, Y, Mg and Sc had the right sign, where four were asked. The blank was brought in after that, and Ti, Ta, Sr and three lanthanides were tried, the last with Y standing in for them in the melt. Differences between layers were then 0.32 V off (root mean square), where 0.25 was allowed and predicting no change gives 0.44. Against the blank, ten of the 11 shifts were too negative, and two of the three measured as positive weren't reproduced. The most negative shift was about twice the largest reported for it, and for the four new elements with negative measured shifts, differences were no better than predicting none. So the check supports a large change's direction, and not its size. Most measured doses are unknown, and two values are inferred from abstracts. The other elements, and the gap, thickness and energy, are unchecked.", "properties": {"threshold shift": {"bar": "missed, with differences between layers 0.32 V off, where 0.25 was allowed and predicting no change gives 0.44, and two of three measured positive shifts not reproduced", "least_change_taken_as_resolved": "0.75 V"}}}, "limits": "There is no silicon channel, gate metal or fixed charge, and the layer was put at the interface by hand. The potentials have no explicit long-range electrostatics. PET-MAD's energies favour large dipoles more than r²SCAN's do, so it probably exaggerates differences between layers. The slab's free faces can set its gap. The melt's height is fixed by an assumed volume for each oxide, which the added thickness mostly repeats.", "zero_of_the_shifts": "The blank only adds HfO₂ to HfO₂, which should shift nothing, yet its vacuum step lies 0.26 ± 0.05 V from that of the stack with no layer, for an unknown cause. So the zero of these shifts is unsure by about that much, and those from the blank were mostly more negative than the measured ones.", "cells": 128, "threshold_shift_V": {"mean": -0.325, "standard_error": 0.071}, "added_thickness_angstrom": {"mean": 2.819, "standard_error": 0.025}, "slab_gap_r2SCAN_plus_HSE06_opening_eV": {"mean": 4.886, "standard_error": 0.046}, "energy_per_cation_from_crystalline_oxide_eV": {"mean": -0.192, "standard_error": 0.03}, "single_cells_shifts_V": [0.26, 1.06, -0.91, -2.28, -0.41, 0.09, -0.08, -1.57, -0.7, -1.53, 1.32, -0.56, -0.97, -1.28, -0.1, 0.38, -0.4, -1.51, 0.47, 0.27, -1.6, -0.63, -0.23, -0.95, -0.65, -0.15, -0.45, -0.28, 0.1, -0.79, 0.1, -0.29, -0.85, 0.28, -0.96, 0.26, -0.86, -0.14, -1.24, 0.66, 0.06, 0.67, -0.48, 0.07, -0.42, 0.3, -1.14, 0.84, -1.83, 0.02, 0.02, -1.11, -1.14, -0.33, 0.15, -0.35, -0.19, 0.48, -0.43, 0.65, -0.61, 1.31, -0.52, -1.6, -0.7, 0.06, 0.21, -0.74, 0.55, 0.13, -0.74, 1.42, 0.31, -0.41, -0.32, -2.32, -0.07, -1.45, -0.88, -0.79, -0.63, 0.22, 0.09, 0.1, 0.15, -1.82, 0.12, 1.37, -0.73, -0.78, 0.07, -0.62, -0.26, -1.48, -0.18, -0.42, -0.86, -1.09, -0.89, -0.69, -0.47, 0.22, 0.43, 0.43, 0.13, 1.15, -0.48, -0.05, -2.38, -1.3, 0.24, -1.76, 0.4, -0.27, -1.35, 0.51, -0.68, 0.1, -0.45, 0.77, 0.36, -0.49, 2.06, 0.19, -1.45, -0.53, -0.67, 0.48], "report": "Means over 128 cells, each ± its standard error. Of its oxygens, 28% also bind Si and 54% Hf. Its depths have a standard deviation of 1.9 Å.\nLa: effective coordination number 5.2, with La–O bonds of 2.42 Å. Of its oxygens, 39% also bind Si and 55% Hf. Its depths have a standard deviation of 1.9 Å.\nAgainst the stack with no layer, Si–O–Si bridges change by −1.8 ± 0.2 a cell, and oxygens on just one Si by +3.6 ± 0.4. Against the blank, whose HfO₂ itself opens about two bridges, they change by +0.3 ± 0.2 and −0.5 ± 0.4.\nThickness added to the stack with no layer: +2.82 ± 0.03 Å. The melt was held 2.78 Å taller, by an assumed 38.3 Å³ for each added cation with its oxygen, so this thickness mostly repeats an input.\nGap of the whole slab: 4.89 ± 0.05 eV, against 5.09 in the blank. It is r²SCAN's mean of 3.81 eV, plus the 1.08 eV that HSE06 adds in 4 of the cells.\nIn r²SCAN the highest filled state lies 94% on O, with 25% in the two unmelted outer layers. In r²SCAN the lowest empty state lies 49% on O, 26% on Hf, 11% on Ge, 10% on La, with 33% in the two unmelted outer layers. A state's shares are as our DFT code divides it among the atoms, and another division would give other shares.\nEnergy to take in a cation from GeO₂ (space group 136, relaxed in r²SCAN in VASP) and La₂O₃ (space group 164, relaxed in r²SCAN in VASP): −0.19 ± 0.03 eV. It includes what the fast quench leaves in the glass.\nr²SCAN's root mean square force on the melted atoms was 0.18 eV/Å before it relaxed them. The largest force left in a cell has a median of 0.10 eV/Å, and is at most 2.09.", "run_times": ["melt and quench of 2 cells with the learned potential PET-MAD, 64 runs (166 atoms): 2,904 to 7,029 s each on 4 vCPUs (AMD EPYC, Intel Xeon).", "r²SCAN relaxation in our DFT code, 128 runs (166 atoms): 100 to 1,535 s each on 16 vCPUs (AMD EPYC, Intel Xeon).", "HSE06 single point in our DFT code, 4 runs (166 atoms): 404 to 807 s each on 16 vCPUs (AMD EPYC, Intel Xeon)."]}